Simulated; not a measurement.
{"material": "Pm-3m HoTl(100) on I4/mmm VNi₃(001)", "family": "joints between two conductors", "design": {"substrate": "VNi3", "film": "HoTl", "fit": 1}, "method": "One abrupt interface between two stoichiometric slabs in vacuum, at 0 K, with the film strained to the substrate. Indices are on the axes of each space group's standard setting. Each crystal was relaxed beforehand in r²SCAN+rVV10 in VASP. The learned potential PET-MAD ranked its faces and endings, and with D3 chose the arrangement, and but for magnetic metals and some other magnets set the film's thinning and inner displacements and each slab's far face, which DFT holds as they are. r²SCAN+rVV10 in our DFT code (PAW, 480 eV, dipole correction) relaxed up to 6 Å on each side of the interface, and the same atoms of each slab alone, for up to three pairs of endings. The values are those of the pair with the highest work of separation less the cost of its two cuts, which is the potential's less what the bare slabs gain in DFT.", "check_against_measurements": {"summary": "The works were compared with published values for 30 pairs. The 6 pairs of solid elements, whose values rest on estimated surface energies, were 0.27 J/m² off (root mean square), but the 24 of a metal on a carbide, nitride or boride, mostly measured as liquid drops and then raised by 28% (the median by which the solid metals' calculated surface energies exceed their liquids' measured surface tensions), were 1.3 J/m² too high on average, and their differences hardly beat predicting none (1.15 against 1.26 J/m²). The work functions of 41 faces, nearly all of elements, were 0.31 eV off, and 0.11 eV too low on average. Works between other compounds, and the distance, are unchecked. About a fifth of the library was added after this comparison: most of its magnets, ordered alloys and semimetals, every crystal of over 24 atoms, and those with Pr, Nd or a noble gas.", "properties": {"work of separation": {"bar": "missed, with an error in a change of 1.18 J/m², against a bar of 0.45 and 1.44 for predicting no change", "least_change_taken_as_resolved": "1.45 J/m²"}, "contact potential": {"bar": "missed, with an error in a change of 0.41 eV, against a bar of 0.30 and 0.82 for predicting no change", "least_change_taken_as_resolved": "0.45 eV"}}}, "known_limit": "Where our DFT code holds a lanthanide's 4f shell in the core, it uses pslibrary's PAW files with an added f projector. That projector was set by agreement with VASP, so a repeat in VASP isn't wholly independent.", "warnings": ["The 4f electrons of Ho are held in the core, as for a trivalent atom, by pslibrary's PAW files with an added f projector that was set by agreement with VASP.", "Nothing tests how far the two crystals would react in time, or whether this interface could be grown. Other faces, endings or oxygen contents can give very different values."], "substrate": {"formula": "VNi3", "space_group": "I4/mmm", "lattice_lengths_A": [3.484, 3.484, 7.109], "face": "(001)", "cells_in_the_ending": 1, "outer_planes_before_relaxing": "Ni₂, VNi at 1.8 Å", "on_the_relaxed_bare_face": "each element's outermost atom lies at a depth of 0.0 Å for Ni and 1.7 Å for V", "bare_work_function_eV": 4.57}, "film": {"formula": "HoTl", "space_group": "Pm-3m", "lattice_lengths_A": [3.731, 3.731, 3.731], "face": "(100)", "cells_in_the_ending": 1, "outer_planes_before_relaxing": "Ho, Tl at 1.9 Å", "on_the_relaxed_bare_face": "each element's outermost atom lies at a depth of 0.0 Å for Ho and 1.5 Å for Tl", "note": "The lattice lengths are the unstrained crystal's, and the bare levels the strained film's.", "bare_work_function_eV": 3.28}, "fit": "4 cells of HoTl(100) on 5 of VNi₃(001), with [001] along [120], in 60.7 Å² and 112 atoms; the film is strained by +4.4% and +4.4% in the plane and −7.1% along its normal", "values": {"work_of_separation_J_per_m2": 3.72, "shortest_distance_across_A": 2.43, "contact_potential_eV": -1.29}, "standard_errors": {}, "definitions": {"work_of_separation_J_per_m2": "The energy to part the interface into two relaxed slabs, with the film still strained.", "shortest_distance_across_A": "The shortest distance between an atom of the substrate and one of the film.", "contact_potential_eV": "The film's work function less the substrate's, on the bare faces that join."}, "search": ["the learned potential PET-MAD, with D3's dispersion, relaxed 32 placings of 4 pairs of endings, and has a work of separation of 3.56 J/m² for this one", "VNi₃ ends, before relaxing and in one cell of its face, in Ni₂, VNi at 1.8 Å", "HoTl ends, before relaxing and in one cell of its face, in Ho, Tl at 1.9 Å", "the potential has no spin, and was given Y in place of Ho"], "other_endings": ["in the same DFT with VNi₃ ending in VNi, Ni₂ at 1.8 Å, which ranks 0.46 J/m² behind: contact potential −1.54 eV and work of separation 3.26 J/m², with a bare work function of 4.82 eV for VNi₃ and Ho–Ni nearest across (its joined cell's furthest atom, of Ho, moved 0.45 Å)", "in the same DFT with VNi₃ ending in VNi, Ni₂ at 1.8 Å and HoTl ending in Tl, Ho at 1.9 Å, which ranks 1.25 J/m² behind: contact potential −0.62 eV and work of separation 2.44 J/m², with a bare work function of 4.82 eV for VNi₃, a bare work function of 4.21 eV for HoTl and Tl–Ni nearest across (its joined cell's furthest atom, of Ho, moved 1.01 Å)"], "bonding": "shortest distance across 2.43 Å (Ho–Ni, the film's atom first); contacts within 1.17 times their covalent radii and 0.7 Å of both atoms' shortest: Ho–Ni 23.1 per nm² at 2.43–3.13 Å", "structure": {"cell_A": [[3.484, 6.968, 0.0], [-6.968, 3.484, 0.0], [0.0, 0.0, 40.32]], "symbols": "V Ni Ni Ni V Ni Ni Ni V Ni Ni Ni V Ni Ni Ni V Ni Ni Ni V Ni Ni Ni V Ni Ni Ni V Ni Ni Ni V Ni Ni Ni V Ni Ni Ni V Ni Ni Ni V Ni Ni Ni V Ni Ni Ni V Ni Ni Ni V Ni Ni Ni V Ni Ni Ni V Ni Ni Ni V Ni Ni Ni V Ni Ni Ni V Ni Ni Ni Tl Ho Tl Ho Tl Ho Tl Ho Tl Ho Tl Ho Tl Ho Tl Ho Tl Ho Tl Ho Tl Ho Tl Ho Tl Ho Tl Ho Tl Ho Tl Ho", "substrate_atoms": 80, "positions_from_the_learned_potential_A": [[-3.48, 3.49, 6.75], [-1.74, 5.23, 6.8], [-3.48, 5.23, 8.51], [-1.74, 3.48, 8.51], [-1.74, 5.23, 10.31], [-3.48, 3.49, 10.29], [-1.74, 3.48, 12.06], [-3.48, 5.23, 12.06], [-3.48, 3.48, 13.84], [-1.74, 5.23, 13.84], [-3.48, 5.23, 15.61], [-1.75, 3.48, 15.6], [-1.78, 5.19, 17.36], [-3.47, 3.45, 17.42], [-1.73, 3.49, 19.2], [-3.48, 5.22, 19.1], [-3.48, 6.97, 6.75], [-1.74, 8.71, 6.8], [-3.48, 8.71, 8.51], [-1.74, 6.97, 8.51], [-1.74, 8.71, 10.31], [-3.48, 6.97, 10.29], [-1.74, 6.97, 12.06], [-3.48, 8.71, 12.06], [-3.48, 6.97, 13.84], [-1.74, 8.71, 13.84], [-3.48, 8.71, 15.6], [-1.74, 6.96, 15.61], [-1.74, 8.71, 17.38], [-3.5, 7.0, 17.42], [-1.69, 6.97, 18.97], [-3.49, 8.75, 19.2], [-6.97, 3.49, 6.75], [-5.23, 5.23, 6.8], [0.0, 1.74, 8.51], [-5.23, 3.48, 8.51], [-5.23, 5.23, 10.31], [-6.97, 3.49, 10.29], [-5.23, 3.48, 12.06], [0.0, 1.74, 12.06], [0.0, 0.0, 13.84], [-5.23, 5.23, 13.84], [-0.0, 1.75, 15.61], [-5.22, 3.49, 15.61], [-5.18, 5.25, 17.36], [3.44, 6.95, 17.35], [-5.27, 3.48, 18.97], [0.06, 1.73, 18.97], [0.0, 3.49, 6.75], [1.74, 5.23, 6.8], [0.0, 5.23, 8.51], [-5.23, 6.97, 8.51], [1.74, 5.23, 10.31], [0.0, 3.49, 10.29], [1.74, 3.48, 12.06], [0.0, 5.23, 12.06], [0.0, 3.48, 13.84], [1.74, 5.23, 13.84], [0.01, 5.22, 15.61], [-5.22, 6.97, 15.6], [1.77, 5.19, 17.43], [0.0, 3.48, 17.38], [-5.23, 6.96, 19.19], [-0.06, 5.24, 18.96], [0.0, 6.97, 6.75], [-1.74, 1.74, 6.8], [-3.48, 1.74, 8.51], [1.74, 6.97, 8.51], [-1.74, 1.74, 10.31], [0.0, 6.97, 10.29], [1.74, 6.97, 12.06], [0.0, 8.71, 12.06], [0.0, 6.97, 13.84], [-1.74, 1.74, 13.84], [-3.48, 1.74, 15.6], [1.74, 6.97, 15.59], [-1.77, 1.77, 17.43], [0.04, 6.99, 17.35], [1.74, 6.96, 19.1], [0.01, 8.67, 19.19], [-3.47, 9.57, 33.57], [0.88, 5.22, 31.97], [-3.47, 9.58, 30.19], [0.88, 5.22, 28.37], [-3.47, 9.58, 26.64], [0.89, 5.21, 24.86], [-3.44, 9.59, 23.08], [0.96, 5.24, 21.22], [-5.21, 6.09, 33.57], [-0.86, 1.73, 31.97], [-5.21, 6.09, 30.19], [-0.86, 1.74, 28.37], [-5.21, 6.09, 26.64], [-0.88, 1.74, 24.86], [-5.27, 6.06, 23.06], [-0.96, 1.68, 21.22], [0.01, 7.83, 33.57], [-2.6, 6.96, 31.97], [0.02, 7.83, 30.19], [-2.6, 6.96, 28.37], [0.01, 7.84, 26.64], [-2.62, 6.95, 24.86], [-0.04, 7.81, 23.09], [-2.76, 6.95, 21.23], [-1.73, 4.34, 33.57], [-4.34, 3.48, 31.97], [-1.73, 4.35, 30.19], [-4.34, 3.48, 28.37], [-1.73, 4.35, 26.64], [-4.34, 3.49, 24.86], [-1.69, 4.37, 23.06], [-4.2, 3.49, 21.23]], "relaxed_positions_A": [[-3.48, 3.49, 6.75], [-1.74, 5.23, 6.8], [-3.48, 5.23, 8.51], [-1.74, 3.48, 8.51], [-1.74, 5.23, 10.31], [-3.48, 3.49, 10.29], [-1.74, 3.48, 12.06], [-3.48, 5.23, 12.06], [-3.48, 3.48, 13.84], [-1.74, 5.23, 13.84], [-3.48, 5.23, 15.61], [-1.74, 3.47, 15.6], [-1.78, 5.21, 17.36], [-3.45, 3.45, 17.43], [-1.73, 3.5, 19.23], [-3.48, 5.23, 19.12], [-3.48, 6.97, 6.75], [-1.74, 8.71, 6.8], [-3.48, 8.71, 8.51], [-1.74, 6.97, 8.51], [-1.74, 8.71, 10.31], [-3.48, 6.97, 10.29], [-1.74, 6.97, 12.06], [-3.48, 8.71, 12.06], [-3.48, 6.97, 13.84], [-1.74, 8.71, 13.84], [-3.48, 8.71, 15.6], [-1.74, 6.96, 15.61], [-1.74, 8.71, 17.4], [-3.51, 7.0, 17.42], [-1.71, 6.97, 18.98], [-3.5, 8.75, 19.24], [-6.97, 3.49, 6.75], [-5.23, 5.23, 6.8], [0.0, 1.74, 8.51], [-5.23, 3.48, 8.51], [-5.23, 5.23, 10.31], [-6.97, 3.49, 10.29], [-5.23, 3.48, 12.06], [0.0, 1.74, 12.06], [0.0, 0.0, 13.84], [-5.23, 5.23, 13.84], [-0.01, 1.74, 15.61], [-5.23, 3.49, 15.61], [-5.19, 5.24, 17.36], [3.44, 6.94, 17.36], [-5.26, 3.48, 18.98], [0.07, 1.73, 18.98], [0.0, 3.49, 6.75], [1.74, 5.23, 6.8], [0.0, 5.23, 8.51], [-5.23, 6.97, 8.51], [1.74, 5.23, 10.31], [0.0, 3.49, 10.29], [1.74, 3.48, 12.06], [0.0, 5.23, 12.06], [0.0, 3.48, 13.84], [1.74, 5.23, 13.84], [0.01, 5.22, 15.61], [-5.22, 6.98, 15.6], [1.76, 5.2, 17.45], [-0.0, 3.48, 17.39], [-5.24, 6.95, 19.23], [-0.07, 5.24, 18.98], [0.0, 6.97, 6.75], [-1.74, 1.74, 6.8], [-3.48, 1.74, 8.51], [1.74, 6.97, 8.51], [-1.74, 1.74, 10.31], [0.0, 6.97, 10.29], [1.74, 6.97, 12.06], [0.0, 8.71, 12.06], [0.0, 6.97, 13.84], [-1.74, 1.74, 13.84], [-3.49, 1.75, 15.6], [1.74, 6.97, 15.59], [-1.76, 1.77, 17.45], [0.05, 7.0, 17.36], [1.74, 6.97, 19.13], [0.02, 8.67, 19.23], [-3.48, 9.56, 33.53], [0.87, 5.21, 31.93], [-3.48, 9.57, 30.14], [0.87, 5.22, 28.33], [-3.48, 9.57, 26.59], [0.9, 5.21, 24.87], [-3.44, 9.59, 23.1], [0.98, 5.26, 21.17], [-5.22, 6.08, 33.53], [-0.87, 1.73, 31.93], [-5.22, 6.09, 30.14], [-0.87, 1.73, 28.33], [-5.22, 6.09, 26.59], [-0.89, 1.74, 24.87], [-5.29, 6.05, 23.11], [-0.98, 1.68, 21.17], [0.0, 7.82, 33.53], [-2.61, 6.95, 31.93], [0.01, 7.83, 30.14], [-2.61, 6.96, 28.33], [0.0, 7.83, 26.59], [-2.61, 6.95, 24.85], [-0.04, 7.81, 23.1], [-2.81, 6.95, 21.2], [-1.74, 4.34, 33.53], [-4.35, 3.47, 31.93], [-1.74, 4.34, 30.14], [-4.35, 3.47, 28.33], [-1.74, 4.35, 26.59], [-4.35, 3.48, 24.85], [-1.68, 4.38, 23.1], [-4.15, 3.49, 21.2]], "largest_force_eV_per_A": 0.034}, "run_times": ["structure search with the learned potential PET-MAD and D3 (112 atoms): 202 s on 16 vCPUs (AMD EPYC).", "r²SCAN+rVV10 relaxation of a slab in our DFT code, 7 runs (32 to 112 atoms): 83 to 394 s each on 16 vCPUs (AMD EPYC, Intel Xeon).", "r²SCAN+rVV10 single point of a slab in our DFT code, 6 runs (32 to 112 atoms): 61 to 548 s each on 16 vCPUs (AMD EPYC, Intel Xeon).", "r²SCAN+rVV10 single point of a slab in our DFT code (32 atoms): 159 s on 16 vCPUs (AMD EPYC)."]}